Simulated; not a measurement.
{"formula": "Rb4UNp3S8", "space_group": "R-3m", "property": "band gap", "method": {"name": "HSE06, without phonons or spin–orbit coupling", "program": "dft", "known_error": "We have no test on such magnets, and in our tests on four magnetic dioxides of actinides HSE06 missed the measured gap by 0.3 eV on average."}, "notes": ["HSE06 with spin–orbit coupling isn't set up here for magnets.", "Spin–orbit coupling, which is left out, splits a partly filled f shell, and may change this gap markedly.", "The remaining notes are on the crystal's structure and ground state.", "A partly filled 5f shell has several states in r²SCAN, and a calculation can end in one that is up to 0.1 eV per atom above the lowest, with another gap and another ranking of the magnetic orders.", "The ground state's moments on uranium and neptunium are the spins alone, without the orbital moments that spin–orbit coupling brings. The real moments on uranium and neptunium, and their order, may be quite different, or they may vanish.", "r²SCAN puts the filled 5f levels of uranium and neptunium too high and the empty ones too low, which can close a gap.", "r²SCAN+rVV10 can give a metal moments that are too large, or that the real one lacks, and can choose the wrong order."], "caution": "Some of these results are doubtful; see the notes after them.", "values": {"band_gap_eV": 0.75, "gap_type": null, "least_direct_gap_eV": null, "band_gap_with_spin_orbit_eV": null}, "structure": {"cell": {"a": 8.314, "c": 22.866}, "sites": [["Rb", "3a", 0, 0, 0], ["Rb", "9e", 0.5, 0, 0], ["U", "3b", 0, 0, 0.5], ["Np", "9d", 0.5, 0, 0.5], ["S", "6c", 0, 0, 0.2327], ["S", "18h", 0.1658, 0.8342, 0.5659]], "relaxed_in": "r²SCAN+rVV10", "starting_structure": "a calculated one from the Alexandria database"}, "ground_state": {"method": "r²SCAN+rVV10", "program": "dft", "energy_above_hull_meV_per_atom": 0, "band_gap_eV": 0.0, "band_gap_with_spin_orbit_eV": 0.0, "magnetic_order": "antiferromagnetic"}, "notes_on_the_results": {"notes": ["Whether the gap is direct is left open, since the calculated cell, of 32 atoms, is nearly 8 copies of a smaller one, whose bands it folds together.", "HSE06's state is the lower of two that were found with the d or f orbitals filled differently, by 6 meV per atom.", "The structure was relaxed as a metal's, since r²SCAN+rVV10 leaves it no gap.", "The remaining notes are on the crystal's structure and ground state.", "The ground state's bands, in r²SCAN+rVV10, touch or overlap only slightly, and that functional can close a real gap.", "Spin–orbit coupling takes the ground state's density of states at the Fermi level from 0.05 to 0.08 per eV per atom."]}, "run_times": {"this_property": ["HSE06 single point with band energies, 3 runs (32 atoms, 16 k-points, spin-polarised): from 18 min to 26 min (both of those: bands at 2 k-points) on 32 vCPUs (Intel Xeon), summing to 70 min.", "PBEsol+U single point, with its SCF unconverged (32 atoms, 4 k-points, spin-polarised): 2.6 min on 4 vCPUs (Intel Xeon).", "PBEsol+U single point, 2 runs (32 atoms, 4 k-points, spin-polarised): 54 s to 14 min each on 4 vCPUs (Intel Xeon).", "PBEsol+U search for the lowest filling of the orbitals (32 atoms, 4 k-points, spin-polarised, light settings): 9.1 min on 4 vCPUs (Intel Xeon).", "Together these used 39 vCPU-hours."]}}